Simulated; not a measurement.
{"material": "amorphous Ta₅₀Ti₂₄La₁₅Nb₁₁ oxide", "nominal_atomic_percent": {"La": 4.64, "Nb": 3.41, "O": 69.04, "Ta": 15.48, "Ti": 7.43}, "how_its_cells_were_made": "The learned potential PET-MAD-S 1.6 cooled 6 melts of about 102 atoms (starting temperature 4100 to 4500 K) at 89 to 98 K/ps, with its pressure corrected to DFT's, to 45% of their starting temperature, and then to 300 K in a few ps. VASP, in r²SCAN+rVV10 without spin, then relaxed each glass's atoms and volume at 0 K. Springs kept the hot anions from pairing. So fast a quench leaves more disorder than a real glass has, and the composition may really crystallise or unmix.", "cell": "Number 5 of 6. One cell's values scatter about the glass's.", "atoms_in_the_cell": {"La": 5, "Nb": 3, "O": 71, "Ta": 16, "Ti": 8}, "structure": {"method": "A learned potential's quench, last relaxed in r²SCAN+rVV10 by our DFT code.", "cubic_cell_side_angstrom": 11.179, "positions_angstrom": {"La": [[4.86, 8.64, 4.17], [7.54, 5.55, 0.67], [1.3, 10.66, 10.02], [10.18, 11.09, 5.1], [4.73, 4.21, 3.92]], "Nb": [[8.96, 0.9, 8.47], [0.36, 3.31, 10.29], [2.58, 6.72, 2.19]], "O": [[9.9, 0.23, 9.91], [3.4, 2.87, 2.16], [6.34, 10.85, 0.22], [6.37, 9.36, 9.05], [8.89, 8.57, 9.85], [1.41, 11.1, 7.67], [2.29, 5.27, 3.48], [11.08, 9.83, 0.6], [8.6, 9.2, 5.2], [2.05, 3.1, 0.14], [1.09, 1.15, 5.48], [2.71, 0.5, 0.48], [9.88, 3.08, 9.25], [3.06, 5.17, 7.52], [6.98, 8.97, 3.14], [10.67, 7.11, 10.76], [10.33, 5.37, 7.86], [2.63, 3.19, 4.8], [8.52, 4.6, 6.25], [0.19, 1.39, 0.54], [8.94, 7.85, 7.46], [0.62, 3.01, 2.62], [0.29, 6.24, 2.16], [8.08, 2.66, 7.65], [5.33, 1.95, 7.72], [10.61, 8.71, 3.28], [5.05, 1.79, 0.49], [4.07, 9.56, 10.79], [4.48, 10.36, 2.49], [10.33, 1.33, 7.17], [4.57, 6.2, 5.06], [4.28, 3.74, 9.82], [0.53, 7.25, 8.28], [6.95, 3.74, 4.4], [7.11, 3.56, 10.63], [10.71, 4.51, 4.33], [1.67, 8.02, 1.11], [10.41, 4.15, 0.48], [1.07, 4.67, 9.37], [4.6, 7.27, 8.72], [8.39, 1.57, 0.96], [8.86, 4.71, 2.65], [6.64, 7.65, 0.2], [6.94, 1.07, 5.84], [1.03, 1.83, 9.2], [8.51, 10.59, 7.47], [9.3, 2.09, 4.79], [3.0, 5.43, 0.76], [9.06, 7.39, 1.74], [3.6, 8.15, 6.41], [7.5, 6.51, 3.94], [2.17, 0.68, 3.12], [3.41, 10.81, 5.56], [5.52, 4.68, 7.18], [4.63, 1.66, 4.97], [2.03, 7.88, 3.79], [5.45, 4.52, 1.5], [2.91, 2.31, 7.29], [9.83, 6.85, 4.73], [6.4, 7.5, 6.62], [10.14, 0.25, 2.8], [8.53, 9.97, 0.92], [2.49, 9.02, 8.71], [4.21, 10.56, 7.87], [8.45, 5.71, 9.42], [7.28, 1.0, 9.42], [6.04, 9.97, 6.05], [0.79, 3.77, 6.7], [4.3, 7.17, 2.41], [1.12, 6.19, 5.78], [0.81, 9.17, 5.86]], "Ta": [[5.18, 0.48, 6.42], [8.52, 8.07, 3.5], [7.85, 2.7, 5.66], [4.5, 10.97, 0.81], [4.24, 3.52, 7.98], [3.97, 3.85, 0.57], [9.78, 0.19, 1.04], [2.47, 9.64, 6.93], [7.36, 9.17, 10.73], [1.02, 1.92, 7.26], [10.91, 8.01, 1.18], [6.89, 1.79, 11.04], [10.7, 4.54, 2.31], [4.81, 6.54, 6.91], [1.76, 1.81, 1.67], [9.83, 7.08, 8.9]], "Ti": [[0.5, 7.81, 4.67], [2.78, 1.33, 4.69], [7.63, 9.01, 6.74], [8.81, 5.35, 4.57], [1.13, 5.65, 7.65], [8.89, 4.31, 8.24], [4.51, 9.04, 9.07], [1.29, 4.52, 4.9]]}}, "density": {"method": "The volume that VASP's r²SCAN+rVV10 gave after the learned potential's quench.", "known_error": "It was 4% from the measured density (root mean square) in 45 oxide glasses and dense films.", "g_per_cm3": 6.4}, "thermal_conductivity": {"method": "Calculated by the harmonic theory of Allen and Feldman, in r²SCAN+rVV10 without spin, by our plane-wave PAW DFT code. That relaxed the cell's atoms again at its volume, to 0.003 eV/Å, and found its force constants by perturbation theory, at 500 eV and Γ. They were interpolated to 4×4×4 wavevectors, with the long-ranged forces of the Born charges. A mode's diffusivity sums its couplings to the others by the heat flux, and we gave that sum's delta function a Gaussian's standard deviation of 1 meV, which is four spacings of the lower half of the modes. The modes have Bose–Einstein statistics, and the structure is frozen at every temperature. Anharmonicity, the long free paths of sound waves, any electrons' heat and a film's interfaces are left out.", "known_error": "It usually reads low, and it failed its check on films. For about 55 bulk oxide glasses at room temperature, it gave a median 0.8 of the measured value, and 0.65 to 1.1 for eight in ten. About a quarter of those were measured as diffusivities, which we multiplied by our own heat capacities. For 19 oxide and nitride films the median was 0.8 too, but that range was 0.5 to 1.6, and it predicted the changes between one laboratory's films no better than assuming none. In–Zn and In–Ga–Zn oxides read 0.45 to 0.75, and no oxide of Hf or Zr could be checked. Other temperatures are nearly unchecked, and the cold values can be much lower still, as Si₃N₄'s was at 100 K.", "at_300_k_w_per_m_k": 0.721, "along_x_y_and_z_at_300_k_w_per_m_k": [0.686, 0.739, 0.738], "by_temperature_w_per_m_k": {"100 K": 0.366, "150 K": 0.499, "200 K": 0.596, "250 K": 0.668, "300 K": 0.721, "400 K": 0.79, "500 K": 0.83, "600 K": 0.855}}, "dielectric_response": {"method": "Perturbation theory in r²SCAN+rVV10 by our DFT code, on a shifted 2×2×2 mesh, with the ions' part from the harmonic modes at Γ. One soft mode can dominate that part in a cell.", "known_error": "These weren't themselves checked against measurements. In 356 oxide cells both constants were a median 2% above those of a method in VASP, whose static constant erred by about 25% against measured oxides. That one was 1.6 to 1.8 times too high for five of nine films with much La or Zr, and only 0.4 to 0.6 of the four highest measured constants, those of Nb₂O₅, SrTa₂O₆, LaLuO₃ and a bismuth borate.", "electronic_dielectric_constant": 4.52, "static_dielectric_constant": 23.4, "mean_born_charges_e": {"La": 4.65, "Nb": 6.15, "O": -2.51, "Ta": 5.99, "Ti": 5.06}}, "run_times": ["r²SCAN+rVV10 relaxation, perturbation theory with a field and Allen–Feldman sums in our DFT code (103 atoms): 644 s on 16 vCPUs (AMD EPYC)."]}